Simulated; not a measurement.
{"formula": "NbCo3", "space_group": "R-3m", "property": "plasma frequency and Fermi velocity", "method": {"name": "r²SCAN", "program": "The DFT code and BoltzTraP2 26.3.1", "known_error": "In our tests on 28 metals, its plasma frequencies missed the measured ones by 13% in the median and were mostly too high, most of all in the magnets Fe and FeSn, at 1.7 and 2.6 times the measured."}, "notes": ["BoltzTraP2 interpolated the bands from 3598 irreducible k-points. The sums over the Fermi surface are at 300 K, without spin–orbit coupling. The plasma frequency is Drude's, unscreened. All electrons are taken to have one mean free path λ, which isn't calculated. Correlations that make electrons heavier are left out.", "These are the figures of the magnetic order that is given, and can change much with that order.", "The remaining notes are on the crystal's structure and ground state.", "r²SCAN puts the magnetic metals Cr, Fe and Co too low in energy beside many of their compounds, so one that has been made can seem unstable, most of all where that element is among its competing phases.", "r²SCAN can give a metal moments that are too large, or that the real one lacks, and can choose the wrong order."], "structure": {"cell": {"a": 5.135, "c": 18.719}, "sites": [["Nb", "3a", 0, 0, 0], ["Nb", "6c", 0, 0, 0.2179], ["Co", "9e", 0.5, 0, 0], ["Co", "18h", 0.1578, 0.8422, 0.5564]], "relaxed_in": "r²SCAN", "starting_structure": "a calculated one from the Open Quantum Materials Database"}, "values": {"plasma_frequency_eV": 3.03, "rms_fermi_velocity_1e5_m_per_s": 2.48, "resistivity_times_mean_free_path_1e-16_ohm_m2": 17.1, "lowest_plasma_frequency_eV": 2.78, "highest_plasma_frequency_eV": 3.14, "resistivity_times_mean_free_path_along_best_axis_1e-16_ohm_m2": 16.6, "resistivity_times_mean_free_path_along_worst_axis_1e-16_ohm_m2": 18.2, "spin_polarisation_of_current_percent": -20}, "ground_state": {"method": "r²SCAN", "program": "dft", "energy_above_hull_meV_per_atom": 42, "magnetic_order": "ferromagnetic"}, "notes_on_the_results": {"notes": ["The plasma frequency is 3.14 eV in the ab plane and 2.78 along c, with a root mean square of 3.03.", "The resistivity times λ is 16.6 × 10⁻¹⁶ Ω m² in the ab plane and 18.2 along c, with a harmonic mean of 17.1.", "The mean plasma frequency is 1.92 eV for the majority spin and 2.34 eV for the minority spin, which add in squares. In these sums the two spins have 0.04 and 0.64 states per eV and atom, with root-mean-square velocities of 6.62 and 1.97 × 10⁵ m/s. With one relaxation time, the current's spin polarisation is 20%, in favour of the minority spin.", "The remaining notes are on the crystal's structure and ground state.", "Another structure of this formula, one from the Materials Project in space group P6_3mc, lies 13 meV per atom below the crystal."]}, "run_times": {"this_property": ["r²SCAN single point with band energies, 20 runs (12 atoms, 784 k-points, spin-polarised): from 25 s (bands at 165 k-points) to 2.1 min (bands at 400 k-points) on 16 vCPUs (Intel Xeon), summing to 20 min.", "BoltzTraP2, band interpolation and Boltzmann transport, 4 runs (12 atoms, 22 bands): from 7 s (72 irreducible k-points) to 19 s (1,169 irreducible k-points) on 4 vCPUs (AMD EPYC), summing to 46 s.", "BoltzTraP2, band interpolation and Boltzmann transport (12 atoms, 22 bands, 3,598 irreducible k-points): 63 s on 32 vCPUs (Intel Xeon).", "Together these used 6.0 vCPU-hours."]}}